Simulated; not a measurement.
{"formula": "Y3Mg3CuZnAl", "space_group": "P-6", "property": "orbital make-up of the electronic states", "method": {"name": "r²SCAN, with Löwdin's projections of the states", "program": "our DFT code", "known_error": "In our tests on 61 crystals, our DFT code and VASP agreed within 0.05 eV on a centre and 1 point on a share nine times in ten, but another choice of orbitals often changes a share by 10 to 60% of itself, and typically moves a centre by 0.1 eV, or by 0.3 for an early metal's d and 0.7 for a metal's p."}, "notes": ["Our DFT code projects the states on free atoms' orbitals, made orthogonal by Löwdin's method, and our own script averages over energy, so counts and shares are approximate.", "A shell's centre is the mean energy of the middle 80% of its filled states, over all its element's atoms, and its marks are the means around their 10% and 90% points. Its count includes its share of the bonds, so a formally empty shell has one too.", "In our tests against measurement (in arXiv:1505.05245 and arXiv:2007.11150), r²SCAN put the d states of Zn and Cd 1.6 to 3.2 eV too high.", "Energies are from the Fermi level, and states are counted down to −12 eV, or −17 for Y 4d, Zn 3d and Al 3p. A shell may have gaps between its marks, so its centre is a mean and needn't be a level. Weight in a distant band can pull a mark far out, and the centre too.", "Densities of states are of both spins, and are converged to about 5%, except beside narrow peaks and in dips. Those at the Fermi level are averaged over about 0.1 eV, so beside a steep edge they take in its tail.", "The rest of the states lies in shells that aren't named, such as most elements' outer s, or in no orbital, as between the atoms. Most metals' empty p shells aren't projected on, so their neighbours' counts and shares take in part of that weight.", "The d shell of Y is wide enough to take in part of the neighbours' states, so its weight in the filled states and at the Fermi level can be too high."], "values": {"filled_shells": {"Y 4d": {"electrons_per_atom": 2.4, "centre_eV": -1.38, "lower_mark_eV": -4.2, "upper_mark_eV": -0.2}, "Cu 3d": {"electrons_per_atom": 9.8, "centre_eV": -3.03, "lower_mark_eV": -3.3, "upper_mark_eV": -2.6}, "Zn 3d": {"electrons_per_atom": 9.9, "centre_eV": -7.09, "lower_mark_eV": -7.1, "upper_mark_eV": -7.1}, "Al 3p": {"electrons_per_atom": 2.9, "centre_eV": -1.56, "lower_mark_eV": -3.6, "upper_mark_eV": -0.4}}, "states_at_the_fermi_level_per_eV_per_atom": 0.59, "mean_states_per_eV_per_atom_in_ranges_from_the_fermi_level": {"−1.5 to 0 eV": 0.68, "−0.3 to 0 eV": 0.78, "0 to 0.3 eV": 0.58, "0 to 1.5 eV": 0.61}, "shares_at_the_fermi_level_percent": {"Y 4d": 63, "Al 3p": 9, "Cu 3d": 1, "the rest": 26}, "states_at_the_fermi_level_per_eV_per_atom_of_its_element": {"Y 4d": 1.12, "Cu 3d": 0.042, "Zn 3d": 0.012, "Al 3p": 0.48}}, "structure": {"cell": {"a": 7.514, "c": 4.152}, "sites": [["Y", "3j", 0.0054, 0.4106, 0], ["Mg", "3k", -0.0007, 0.7595, 0.5], ["Cu", "1a", 0, 0, 0], ["Zn", "1d", "1/3", "2/3", 0.5], ["Al", "1f", "2/3", "1/3", 0.5]], "relaxed_in": "r²SCAN", "starting_structure": "a calculated one from the Open Quantum Materials Database"}, "ground_state": {"method": "r²SCAN", "program": "our DFT code", "energy_above_hull_meV_per_atom": 3, "magnetic_order": "none"}, "notes_on_the_results": {"notes": ["Within 1.5 eV of the Fermi level the density of states, per eV and atom and averaged over about 0.1 eV, is highest (1.16) at +1.30 eV. It stays above half of that from +1.02 to +1.48 eV. Within 1.5 eV of the Fermi level it is lowest (0.36) at +0.60 eV."]}, "run_times": {"this_property": ["Our DFT code, r²SCAN single point with density of states (9 atoms, 324 k-points, 1,600-point k-mesh for the density of states): 15 s on 16 vCPUs (AMD EPYC)."]}}